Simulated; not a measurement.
{"fragment": "CHOH", "formula": "CH2O", "covered_by": "(MeCp)*, 3 in the cell, or 1.7 a nm²", "abbreviations": {"MeCp": "methylcyclopentadienyl, C6H7"}, "face": "Rh(211)", "about": "Part of a network of reactions for the thermal atomic layer deposition of Rh on itself. The slab was cut from the crystal at rev-vdW-DF2's lattice (a = 3.811 Å), and is 8.4 Å thick, with its lowest 50% of atoms held. It has (111) terraces three atoms wide, between (100) steps. In rev-vdW-DF2's tests of this slab with Cl, CO and an adatom, a finer k-mesh than the energies' moved an energy of adsorption by up to 0.02 eV (1.3%), a wider cell (where the site was the same) by 0.006 eV (0.4%), and more held layers by 0.03 eV (1.7%), where the percentages are of those energies' mean size. The clean slab has no moment in rev-vdW-DF2, but r²SCAN+rVV10 has a magnetic state that is 2 meV an atom lower, which isn't used.", "method": "Plane-wave PAW DFT in our DFT code. rev-vdW-DF2 made the structures and vibrations, from starts that learned potentials proposed, and r²SCAN+rVV10, optB88-vdW and RPBE are single points on those structures. optB88-vdW is close kin to rev-vdW-DF2, so their agreement shows little. RPBE has no dispersion, so it binds large fragments too weakly, to the slab and to each other. A star marks what is adsorbed. Energies are electronic, with no zero-point energy unless they say so. PET-MAD ran with D3 dispersion. The slab is Rh120, with its lowest 60 atoms held, in a cell of 1.78 nm² by 25 Å, with a dipole correction. Its k-mesh is 2×2 shifted for structures and 2×2 shifted for energies, which are extrapolated from a Gaussian smearing of 0.2 eV. Each energy had a search for lower electronic states. rev-vdW-DF2's also tested for a magnet, and the other methods have spin only where it found one. In a bond or a structure the slab's atoms are marked (s) and the layer's (l), and z is from the slab's highest atom under the layer alone. Atoms count as bonded within 1.22 times the sum of their covalent radii plus 0.1 Å, and hollows of different stacking aren't told apart. Wavenumbers are with the slab held still, so by the reduced mass the stretch of a bond to one of its atoms is too low, by up to about half where that atom is much the lighter. The layer is held still too, so the stretch of a heavy atom's bond to one of its light atoms can be several times too low. The layer's copies are spectators, and whatever the equation names is added to them. Every structure has that same count, which stay whole on the slab but are arranged anew, and its energy is taken against the layer alone, as its own search arranged it, which needn't be the lowest way. What is added can squeeze the spectators into the rest of a small cell, which can cost more than on a wide face at this coverage. Only a metal atom that is added, bare or in a complex, may bond to spectators, and not if one of its ligands is their like. Any other bond to one counts as another species, and so as another step. Whether such a layer would form, or last at a process's temperature, isn't tested here.", "the_layer_alone_in_rev-vdW-DF2": {"copies_by_their_bonds": {"C to 1 Rh (×5)": 3}}, "known_errors": ["Against 9 binding energies of H, O and small molecules on Ru, Rh and Ir, derived from measurements, the mean absolute error was 0.33 eV (29% of the mean size) in rev-vdW-DF2, 0.49 (43%) in r²SCAN+rVV10, 0.33 (29%) in optB88-vdW and 0.29 (25%) in RPBE. In rev-vdW-DF2, all of them were too strong. RPBE's error is mostly that of NH₃ and two alkanes, which it binds too weakly or not at all. In rev-vdW-DF2, 7 differences between them of over 0.2 eV (0.61 on average) were 25% off, and 100% had the right sign. So rev-vdW-DF2 missed our pass mark (0.2 eV and 25%, with differences under 50% off and 85% right in sign). Trends between faces are barely tested. No measured case had a halogen, a precursor or a large ligand, or was on Mo or a compound.", "That check is of clean faces. Among spectators only two values were checked, water's binding among O on Ru and CO's barrier to burning among O on Rh (with 0.44 of a layer, against the measured 0.5), and the mean absolute error was 0.18 eV (20% of the mean size) in rev-vdW-DF2, 0.33 (37%) in r²SCAN+rVV10, 0.18 (21%) in optB88-vdW and 0.27 (30%) in RPBE. These are too few for a pass.", "A lower arrangement may exist. A fragment that is no step's reactant has seldom had such a start.", "Of 161 random states and tops on covered faces, a search twice as long from another seed found one lower by over 0.1 eV for 29 (18%), by 1.12 eV at most, and only a higher one for 25. It found one for 1 of the 2 that had none.", "In 14 random cases with no spin in the narrower cells, VASP's r²SCAN+rVV10 gave the saddles' heights over their two ends within 0.008 eV of this program's on average (1.0% of their mean size), and 0.04 eV at worst."], "search": "The learned potential PET-MAD relaxed 66 starts, and then 32 changes to the lowest. Some were set aside, as it bonded to a spectator (1 start). Another learned potential relaxed the lowest again. DFT relaxed 4 of the proposed structures.", "reaction": "CH4(g) + H2O(g) → CHOH* + 2 H2(g)", "its_energy_eV": {"covered": {"rev-vdW-DF2": 0.65, "r²SCAN+rVV10": 0.71, "optB88-vdW": 0.64, "RPBE": 1.33, "range": "0.69 eV, 83% of their mean size (0.07 eV without RPBE)", "signs": "agree"}}, "in_rev-vdW-DF2": {"bonded": "C to 2 Rh", "bonds_to_the_slab_Å": {"C1–Rh(s)": [2.04, 2.04]}, "own_bonds_Å": {"C1–H2": 1.11, "C1–O3": 1.36, "O3–H4": 1.0}, "bader_charge_e": -0.15, "bader_charges_e": {"C1": 0.34, "H2": 0.04, "O3": -1.07, "H4": 0.53}, "work_function_eV": {"the_layer_alone": 4.05, "with_it": 4.08}, "wavenumbers_cm-1": "100 138 274 340 480 491 792 1076 1150 1333 2888 3168", "to_the_nearest_spectators_Å": ["H2–H(l) 2.51", "O3–H(l) 2.96", "O3–H(l) 4.34"], "structure_Å": "C1 0.00 0.00 1.41; H2 -0.62 -0.16 2.32; O3 1.27 0.28 1.81; H4 1.82 0.45 0.99; Rh(s) -0.90 1.15 -0.01; Rh(s) -0.38 -1.41 -0.01; H(l) -2.17 1.80 2.51; H(l) 3.26 -1.92 1.79; H(l) 1.70 4.59 1.60"}, "notes": ["So that value says nothing of the layer's effect, and isn't given."], "run_times": ["a search for a fragment's layers with the learned potential PET-MAD (250 atoms): 10,582 s on 16 vCPUs (AMD EPYC).", "anneals by molecular dynamics, and relaxations with a learned potential, and not DFT (159 atoms): 96 s on one shared H100.", "relaxations with a learned potential, and not DFT, 2 runs (159 to 163 atoms): 2 s each on one shared H100.", "rev-vdW-DF2 relaxation of a slab in our DFT code, 8 runs (159 to 163 atoms): 344 to 1,196 s each on 16 vCPUs (AMD EPYC, Intel Xeon).", "rev-vdW-DF2 single point on a slab in our DFT code, with a search for lower electronic states, 4 runs (159 to 163 atoms): 113 to 1,054 s each on 16 vCPUs (AMD EPYC, Intel Xeon).", "a search for a fragment's poses with the learned potential PET-MAD (124 atoms): 250 s on 16 vCPUs (AMD EPYC).", "a search for a fragment's poses among spectators with the learned potential PET-MAD (163 atoms): 616 s on 16 vCPUs (AMD EPYC).", "r²SCAN+rVV10 single point on a slab in our DFT code, with a search for lower electronic states, 2 runs (159 to 163 atoms): 299 to 660 s each on 16 vCPUs (AMD EPYC, Intel Xeon).", "optB88-vdW single point on a slab in our DFT code, with a search for lower electronic states, 2 runs (159 to 163 atoms): 123 to 180 s each on 16 vCPUs (AMD EPYC, Intel Xeon).", "RPBE single point on a slab in our DFT code, with a search for lower electronic states, 2 runs (159 to 163 atoms): 75 to 156 s each on 16 vCPUs (AMD EPYC, Intel Xeon).", "rev-vdW-DF2 force constants of an adsorbate by finite differences in our DFT code (163 atoms): 1,602 s on 16 vCPUs (Intel Xeon)."]}